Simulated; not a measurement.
{"formula": "Pb2FeO2BrCl", "space_group": "Cm", "property": "effective masses", "method": {"name": "r²SCAN+U+rVV10 without spin–orbit coupling or phonons, as the bare bands' conductivity masses, averaged over each edge's carriers at 300 K", "program": "The DFT code and BoltzTraP2 26.3.1"}, "notes": ["The layers lie in the ab plane.", "A carrier's mass is the harmonic mean over directions.", "The distance to the next band is the least at one k-point, among the states within 0.1 eV of the edge.", "Spin–orbit coupling on its heavy atoms can change the masses markedly.", "The moments are held in their order, which a real crystal may have lost at 300 K. Another order, even of nearly the same energy, can halve or double a heavy mass.", "Values are capped at 50 mₑ. A heavier mass is only rough, and the interpolation's noise can make it far too light.", "These masses can depend strongly on the U, and with the same U two codes differed by a quarter in one of our tests. Real carriers in such a crystal may hop as small polarons, which are left out.", "The remaining notes are on the crystal's structure and ground state.", "In our tests on oxides, the gap in r²SCAN with a U missed measured ones by 0.5 eV on average, and was about as often too wide as too narrow.", "With spin–orbit coupling a gap in r²SCAN+U+rVV10 is usually too narrow, so it needn't be nearer the real one than the gap without.", "r²SCAN+U+rVV10 can choose the wrong magnetic order, or give one to a crystal that really has none."], "caution": "Some of these results are doubtful; see the notes after them.", "structure": {"cell": {"a": 11.753, "b": 3.805, "c": 7.663, "beta": 122.4}, "sites": [["Pb", "2a", 0, 0, 0], ["Pb", "2a", 0.3739, 0, 0.5226], ["Fe", "2a", 0.1847, 0, 0.7518], ["O", "2a", 0.0024, 0, 0.6969], ["O", "2a", 0.3708, 0, 0.8229], ["Br", "2a", 0.7538, 0, 0.0616], ["Cl", "2a", 0.6239, 0, 0.4783]], "relaxed_in": "r²SCAN+U+rVV10 (U = 2.5 eV on Fe)", "starting_structure": "a calculated one from the Open Quantum Materials Database"}, "values": {"electron_mass_mₑ": 0.43, "electron_masses_by_direction_mₑ": {"at 6° from a": 0.27, "along b": 0.47, "at 6° from the normal to the ab plane": 0.87}, "electron_mass_within_layers_mₑ": 0.35, "electron_density_of_states_mass_mₑ": 0.73, "effective_density_of_conduction_states_at_300_K_per_cm3": 1.6e+19, "distance_to_the_next_conduction_band_of_its_spin_eV": 0.58, "hole_mass_mₑ": 20, "hole_masses_by_direction_mₑ": {"along b": 6.7, "at 4° from c": "over 50", "at 4° from the normal to the bc plane": "over 50"}, "hole_mass_within_layers_mₑ": 13, "hole_density_of_states_mass_mₑ": 15, "effective_density_of_valence_states_at_300_K_per_cm3": 1.5e+21, "distance_to_the_next_valence_band_of_its_spin_eV": 0.27}, "ground_state": {"method": "r²SCAN+U+rVV10", "program": "dft", "energy_above_hull_meV_per_atom": 0, "magnetic_order": "antiferromagnetic"}, "notes_on_the_results": {"notes": ["Holes: 6.69 mₑ along b, 1200 at 4° from c and over 4200 at 4° from the normal to the bc plane, with a harmonic mean of 19.9. Within the layers the mass runs from 6.69 mₑ along b to 2700 along a, with a harmonic mean of 13.3, or 11.8 with the heavier counted as 50. Their density-of-states mass, with all bands and valleys, is 15.1 mₑ. At the edge's own wavevector, the next band of its spin lies 0.33 eV lower. Among the states within 0.1 eV of the edge, that vertical distance falls to about 0.27 eV.", "The magnetic cell is twice as large as the crystal's primitive cell. That folds the bands, so the next band can be the same one, brought from another wavevector."], "on_the_method": {"known_error": "We have no test on magnets or on bands as narrow as its holes', whose masses depend strongly on the functional and the U, and whose real carriers often hop as small polarons."}}, "run_times": {"this_property": ["r²SCAN+U+rVV10 single point with band energies, 7 runs (14 atoms, 144 k-points, spin-polarised): from 18 s (bands at 2 k-points) to 3.5 min (bands at 320 k-points) on 16 vCPUs, summing to 8.7 min.", "BoltzTraP2, band interpolation and Boltzmann transport (14 atoms, 10 bands, 794 irreducible k-points): 26 s on 4 vCPUs (AMD EPYC).", "Together these used 2.3 vCPU-hours."]}}